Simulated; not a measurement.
{"formula": "Bi2TiO5", "space_group": "Cmc2_1", "property": "Seebeck coefficient against doping and temperature", "of": {"carriers": "holes"}, "method": {"name": "Boltzmann equation at a constant relaxation time, on HSE06's bands with spin–orbit coupling, as our own script fitted them to its levels and r²SCAN's", "program": "The DFT code and BoltzTraP2 26.3.1"}, "notes": ["BoltzTraP2 interpolated the bands from 159 k-points that symmetry leaves distinct, and misses further points near the edges by about 1 meV.", "Each mass is that of one parabolic band with as many holes and the same conductivity or Seebeck coefficient.", "The values without an axis are for grains of all orientations side by side.", "While one sign of carrier conducts, the coefficient depends on how the relaxation time changes with energy, and not on its length. The second set of values has scattering in proportion to the density of states, which in doped crystals missed measurements by more, nearly always falling short, and sometimes had the wrong sign.", "Doping only moves the Fermi level in the static crystal's bands, which is crude at 10²¹ per cm³. Phonon drag and polarons are left out, and whether the crystal can be so doped or so heated isn't calculated.", "The remaining notes are on the crystal's structure and ground state.", "With spin–orbit coupling a gap in r²SCAN is usually too narrow, so it needn't be nearer the real one than the gap without."], "caution": "Some of these results are doubtful; see the notes after them.", "values": {"net_doping_per_cm3": [1e+18, 1e+19, 1e+20, 1e+21], "seebeck_coefficient_microvolt_per_K": {"300 K": [640, 443, 254, 113], "600 K": [758, 560, 364, 182], "900 K": [808, 609, 412, 218]}, "seebeck_coefficient_with_scattering_by_density_of_states_microvolt_per_K": {"300 K": [553, 355, 166, 31], "600 K": [671, 473, 278, 108], "900 K": [741, 543, 346, 163]}, "seebeck_coefficient_by_axis_microvolt_per_K": {"a": {"300 K": [622, 424, 233, 75], "600 K": [724, 525, 329, 147], "900 K": [779, 581, 383, 193]}, "b": {"300 K": [704, 507, 319, 180], "600 K": [823, 624, 427, 234], "900 K": [855, 656, 458, 259]}, "c": {"300 K": [661, 464, 277, 139], "600 K": [779, 581, 384, 196], "900 K": [816, 617, 419, 222]}}, "conductivity_over_relaxation_time_1e18_per_ohm_m_s": {"300 K": [0.011, 0.11, 1.0, 7.3], "600 K": [0.0069, 0.069, 0.68, 5.8], "900 K": [0.0052, 0.052, 0.52, 4.7]}, "conductivity_over_relaxation_time_by_axis_1e18_per_ohm_m_s": {"a": {"300 K": [0.02, 0.2, 1.9, 11], "600 K": [0.01, 0.1, 0.97, 7.3], "900 K": [0.0065, 0.065, 0.64, 5.5]}, "b": {"300 K": [0.0027, 0.027, 0.27, 2.8], "600 K": [0.0029, 0.029, 0.29, 3.0], "900 K": [0.0029, 0.029, 0.29, 2.9]}, "c": {"300 K": [0.01, 0.1, 0.98, 8.2], "600 K": [0.0078, 0.078, 0.77, 7.1], "900 K": [0.0063, 0.063, 0.62, 5.9]}}, "fermi_level_below_the_valence_band_top_eV": {"300 K": [-0.13, -0.07, -0.01, 0.08], "600 K": [-0.33, -0.21, -0.09, 0.04], "900 K": [-0.56, -0.38, -0.2, -0.01]}, "conductivity_mass_in_electron_masses": {"300 K": [2.5, 2.6, 2.7, 3.9], "600 K": [4.1, 4.1, 4.2, 4.8], "900 K": [5.4, 5.4, 5.5, 6.0]}, "seebeck_mass_in_electron_masses": {"300 K": [3.1, 3.1, 3.3, 4.2], "600 K": [3.9, 3.9, 3.9, 4.1], "900 K": [3.8, 3.8, 3.8, 3.7]}, "highest_power_factor_over_relaxation_time_1e10_W_per_m_K2_s": {"300 K": 9.3, "600 K": 19, "900 K": 23}, "doping_at_that_power_factor_per_cm3": {"300 K": 7e+20, "600 K": 1e+21, "900 K": 1e+21}, "seebeck_coefficient_at_that_power_factor_microvolt_per_K": {"300 K": 127, "600 K": 182, "900 K": 218}, "gap_of_these_bands_eV": 3.61}, "structure": {"cell": {"a": 15.939, "b": 5.596, "c": 5.562}, "sites": [["Bi", "8b", 0.1693, 0.2063, 0], ["Ti", "4a", 0, 0.3087, 0.4531], ["O", "4a", 0, 0.4205, 0.7658], ["O", "8b", 0.094, 0.1467, 0.3856], ["O", "8b", 0.2458, 0.0297, 0.7122]], "relaxed_in": "r²SCAN", "starting_structure": "a calculated one from the Materials Project"}, "ground_state": {"method": "r²SCAN", "program": "dft", "energy_above_hull_meV_per_atom": 14, "magnetic_order": "none"}, "notes_on_the_results": {"notes": ["The bands are r²SCAN's, corrected by a fit to HSE06's own levels at 38 k-points. Near the edges the fit misses a point that is left out of it by about 4 meV, on average.", "The bands have a gap of 3.61 eV, against a gap of 2.91 eV in r²SCAN with spin–orbit coupling.", "Within 0.3 eV of their top, the valence bands have maxima at Γ (one valley), at the zone-boundary point k = (0.5, 0.5, 0) (one valley, with one spin, 0.12 eV lower) and at the zone-boundary point k = (0.5, 0.5, 0) (2 valleys, with one spin, 0.13 eV lower). Here k is in the reciprocal axes of the conventional cell. Valleys with a barrier of under 15 meV between them count as one. Where the coupling parts the spins, a valley that is named for a point may lie beside it.", "The highest power factor is sought among the dopings of 10¹⁷ to 10²¹ per cm³ that give the coefficient the carriers' own sign, and leave the Fermi level within 0.5 eV of the gap. At 600 and 900 K it is still rising at one of those limits.", "The remaining notes are on the crystal's structure and ground state.", "Only estimates put some other structures of this formula higher, so one may still be lower. They rest partly on a stored DFT result in the DFT code's r²SCAN+rVV10, shifted by a fit to the scale of the DFT code's r²SCAN, and partly on a structure that a learned potential relaxed, and DFT didn't.", "Without spin–orbit coupling, a wide gap in r²SCAN of an oxide of Bi is typically within about 10% of the measured edge of absorption."], "on_the_method": {"known_error": "In our only tests with gaps over 1 eV in r²SCAN, on three oxides and TiCoSb, whose gaps reach 2.2 eV, it fell short of all 14 measured coefficients, typically by a third."}}, "run_times": {"this_property": ["r²SCAN+SOC single point with band energies, 6 runs (16 atoms, 36 k-points): from 16 s (bands at 11 k-points) to 73 s (bands at 80 k-points) on 16 vCPUs (AMD EPYC), summing to 3.5 min.", "Gaussian-process model of a hybrid's correction to the bands, 3 runs: 1 to 2 s each on 4 vCPUs (Intel Xeon), summing to 4 s.", "HSE06+SOC single point with band energies, 3 runs (16 atoms, 3×3×3 k-mesh, light settings): from 2.2 min (bands at 9 k-points) to 2.6 min (bands at 12 k-points) on 32 vCPUs (AMD EPYC), summing to 7.2 min.", "BoltzTraP2, band interpolation and Boltzmann transport (16 atoms, 20 bands, 159 irreducible k-points): 8 s on 4 vCPUs (AMD EPYC).", "BoltzTraP2, band interpolation and search for valleys (16 atoms, 20 bands, 159 irreducible k-points): 2 s on 4 vCPUs (Intel Xeon).", "Together these used 4.8 vCPU-hours."]}}